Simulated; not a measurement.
{"formula": "CaPdZnGe2", "space_group": "I-4m2", "property": "plasma frequency and Fermi velocity", "method": {"name": "r²SCAN", "program": "The DFT code and BoltzTraP2 26.3.1", "known_error": "In our tests on 28 metals, its plasma frequencies missed the measured ones by 13% in the median and were mostly too high, most of all in the magnets Fe and FeSn, at 1.7 and 2.6 times the measured."}, "notes": ["BoltzTraP2 interpolated the bands from 210 irreducible k-points. The sums over the Fermi surface are at 300 K, without spin–orbit coupling. The plasma frequency is Drude's, unscreened. All electrons are taken to have one mean free path λ, which isn't calculated. Correlations that make electrons heavier are left out."], "structure": {"cell": {"a": 4.174, "c": 10.668}, "sites": [["Ca", "2a", 0, 0, 0], ["Pd", "2c", 0, 0.5, 0.25], ["Zn", "2d", 0, 0.5, 0.75], ["Ge", "4e", 0, 0, 0.3848]], "relaxed_in": "r²SCAN", "starting_structure": "a calculated one from the Alexandria database"}, "values": {"plasma_frequency_eV": 5.1, "rms_fermi_velocity_1e5_m_per_s": 8.13, "resistivity_times_mean_free_path_1e-16_ohm_m2": 15.8, "lowest_plasma_frequency_eV": 4.99, "highest_plasma_frequency_eV": 5.31, "resistivity_times_mean_free_path_along_best_axis_1e-16_ohm_m2": 14.0, "resistivity_times_mean_free_path_along_worst_axis_1e-16_ohm_m2": 16.9}, "ground_state": {"method": "r²SCAN", "program": "dft", "energy_above_hull_meV_per_atom": 0, "magnetic_order": "none"}, "notes_on_the_results": {"notes": ["The plasma frequency is 4.99 eV in the ab plane and 5.31 along c, with a root mean square of 5.10. On their own k-mesh, these sums have 0.28 states per eV and atom at the Fermi level.", "The resistivity times λ is 16.9 × 10⁻¹⁶ Ω m² in the ab plane and 14.0 along c, with a harmonic mean of 15.8."]}, "run_times": {"this_property": ["r²SCAN single point with band energies, 3 runs (5 atoms, 512 k-points): from 12 s (bands at 89 k-points) to 28 s (bands at 320 k-points) on 4 vCPUs (AMD EPYC), summing to 61 s.", "BoltzTraP2, band interpolation and Boltzmann transport, 2 runs (5 atoms, 3 bands): 10 s (89 irreducible k-points) and 10 s (210 irreducible k-points) on 4 vCPUs (Intel Xeon).", "Together these used 5.4 vCPU-minutes."]}}